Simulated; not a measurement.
{"formula": "RbPb2NpBr8", "space_group": "P2/m", "property": "Bader charges", "method": {"name": "r²SCAN+U (U = 1 eV on Np), with Bader's analysis of the density", "program": "our DFT code", "known_error": "In our tests on over 100 crystals, our DFT code's and VASP's mean charges of an element differed by 0.01 e in the median, and by about 0.3 e at most, in perchlorates, where our DFT code's match a calculation with all the electrons."}, "notes": ["A Bader charge is not an oxidation state: in a salt it's usually smaller, and in an alloy it also counts how the atoms share the space.", "Our own script averages the atoms' charges, and gives any maximum of the density on a bond between two like atoms of a non-metal or metalloid to those atoms.", "The values leave out spin–orbit coupling.", "The remaining notes are on the crystal's structure and ground state.", "The ground state's moments on neptunium are the spins alone, without the orbital moments that spin–orbit coupling brings. The real moments on neptunium, and their order, may be quite different, or they may vanish.", "With spin–orbit coupling a gap in r²SCAN+U is usually too narrow, so it needn't be nearer the real one than the gap without.", "r²SCAN+U can choose the wrong magnetic order, or give one to a crystal that really has none."], "caution": "The crystal's structure or ground state is in some doubt; see the notes after the results.", "values": {"mean_charges_e": {"Rb": 0.85, "Pb": 1.25, "Np": 2.01, "Br": -0.67}, "mean_basin_volumes_Å3": {"Rb": 28.5, "Pb": 26.8, "Np": 22.4, "Br": 43.1}}, "structure": {"cell": {"a": 6.989, "b": 9.327, "c": 7.187, "beta": 90.82}, "sites": [["Rb", "1a", 0, 0, 0], ["Pb", "2l", 0.5, 0.2472, 0.5], ["Np", "1b", 0, 0.5, 0], ["Br", "2m", 0.2646, 0, 0.6176], ["Br", "2n", 0.2421, 0.5, 0.6673], ["Br", "4o", 0.2543, 0.2818, 0.1502]], "relaxed_in": "r²SCAN+U (U = 1 eV on Np)", "starting_structure": "a calculated one from the Alexandria database"}, "ground_state": {"method": "r²SCAN+U", "program": "our DFT code", "energy_above_hull_meV_per_atom": 52, "magnetic_order": "ferromagnetic", "kind_of_order_is_decided_in_this_method": false}, "notes_on_the_results": {"notes": ["The basins leave out 4% of the cell, where the density is under 0.001 electrons per bohr³.", "The remaining notes are on the crystal's structure and ground state.", "The magnetic order is undecided, since the lowest states are too close to rank with confidence.", "The gap depends on the order: in r²SCAN+U and on the same k-points, another state, with opposed spins and no net moment, has a gap that is 0.06 eV wider."]}, "run_times": {"this_property": ["Our DFT code, r²SCAN+U single point with Bader charges (12 atoms, 96 k-points, spin-polarised): 53 s on 16 vCPUs (Intel Xeon)."]}}